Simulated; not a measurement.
{"formula": "InTaO4", "space_group": "P2/c", "property": "the gap and the moments in a hybrid functional", "method": {"name": "a hybrid functional, starting from the crystal as relaxed in r²SCAN", "program": "dft", "settings": {"hybrid": "B3LYP"}, "run_in": "B3LYP", "as_run": ["The DFT code calculated the crystal as relaxed in r²SCAN, with no atom moved, in B3LYP, which has 20% exact exchange at every range, with parameters fitted to molecules."], "in_general": "Bands and any moments are made self-consistent in the hybrid from the ground state's magnetic order, with atoms held and without spin–orbit coupling. The less a crystal screens, the more exact exchange it needs. In our tests against 125 nonmagnetic solids' measured gaps, HSE06 was mostly nearer where PBE0 gave under 5 eV, which averaged 0.5 too wide. PBE0 was nearer above. Beyond 6.5 eV both fell short. The DFT code gives the levels and the moments, and our own scripts find the band edges among them."}, "notes": ["The DFT code calculated the crystal as relaxed in r²SCAN, with no atom moved, in B3LYP, which has 20% exact exchange at every range, with parameters fitted to molecules."], "structure": {"cell": {"a": 4.843, "b": 5.799, "c": 5.168, "beta": 91.31}, "sites": [["In", "2e", 0, 0.1772, 0.25], ["Ta", "2f", 0.5, 0.6733, 0.25], ["O", "4g", 0.2404, 0.1202, 0.5994], ["O", "4g", 0.2856, 0.3969, 0.0633]], "relaxed_in": "r²SCAN", "starting_structure": "a measured one from the Crystallography Open Database"}, "values": {"band_gap_by_B3LYP_in_eV": 5.6}, "notes_on_the_results": {"notes": ["Band gap (B3LYP): 5.60 eV, indirect, from a point near k = (0.33, 0, −0.26) to a point near k = (0.13, 0, 0.45). The least direct gap is 5.78 eV, at a point near k = (0.09, 0, 0.4). r²SCAN's own gap is 4.26 eV, and its least direct gap is 4.45 eV. Here k is in the reciprocal axes of the conventional cell."]}, "run_times": {"this_calculation": ["B3LYP single point with band energies (12 atoms, 36 k-points, bands at 13 k-points): 53 s on 16 vCPUs (AMD EPYC)."]}}